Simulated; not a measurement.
{"formula": "Hg2GeSe4", "space_group": "I-4", "property": "Seebeck coefficient against doping and temperature", "of": {"carriers": "holes"}, "method": {"name": "Boltzmann equation at a constant relaxation time, on r²SCAN's bands with spin–orbit coupling and without rVV10", "program": "The DFT code and BoltzTraP2 26.3.1", "known_error": "In our tests on 18 doped crystals with gaps under 1 eV in r²SCAN, it missed 76 measured coefficients by 24 μV/K in the median, and nine in ten by under 100."}, "notes": ["BoltzTraP2 interpolated the bands from 168 k-points that symmetry leaves distinct, and misses further points near the edges by about 4 meV.", "Each mass is that of one parabolic band with as many holes and the same conductivity or Seebeck coefficient. Those are of the holes alone, and count the undoped crystal's own among them.", "The values without an axis are for grains of all orientations side by side.", "While one sign of carrier conducts, the coefficient depends on how the relaxation time changes with energy, and not on its length. The second set of values has scattering in proportion to the density of states, which in doped crystals missed measurements by more, nearly always falling short, and sometimes had the wrong sign.", "Doping only moves the Fermi level in the static crystal's bands, which is crude at 10²¹ per cm³. Phonon drag and polarons are left out, and whether the crystal can be so doped or so heated isn't calculated.", "The remaining notes are on the crystal's structure and ground state.", "Without spin–orbit coupling, a narrow gap in r²SCAN+rVV10 of a compound of Sb, Te, Hg or Tl can be too wide as well as too narrow.", "With spin–orbit coupling a gap in r²SCAN+rVV10 is usually too narrow, so it needn't be nearer the real one than the gap without."], "caution": "Some of these results are doubtful; see the notes after them.", "structure": {"cell": {"a": 5.723, "c": 11.285}, "sites": [["Hg", "2a", 0, 0, 0], ["Hg", "2c", 0, 0.5, 0.25], ["Ge", "2b", 0, 0, 0.5], ["Se", "8g", 0.1909, 0.2611, 0.632]], "relaxed_in": "r²SCAN+rVV10", "starting_structure": "a measured one from the Crystallography Open Database"}, "values": {"net_doping_per_cm3": [1e+18, 1e+19, 1e+20, 1e+21], "seebeck_coefficient_microvolt_per_K": {"300 K": [473, 288, 140, 64], "600 K": [618, 425, 244, 119], "900 K": [183, 500, 320, 162]}, "seebeck_coefficient_with_scattering_by_density_of_states_microvolt_per_K": {"300 K": [329, 155, 65, -1], "600 K": [423, 292, 130, 23], "900 K": [-437, 117, 190, 57]}, "seebeck_coefficient_by_axis_microvolt_per_K": {"a": {"300 K": [464, 281, 139, 66], "600 K": [618, 424, 245, 123], "900 K": [179, 502, 322, 164]}, "c": {"300 K": [493, 303, 142, 58], "600 K": [620, 426, 241, 111], "900 K": [191, 496, 314, 156]}}, "conductivity_over_relaxation_time_1e18_per_ohm_m_s": {"300 K": [0.041, 0.39, 3.5, 26], "600 K": [0.033, 0.32, 3.1, 24], "900 K": [0.051, 0.27, 2.6, 22]}, "conductivity_over_relaxation_time_by_axis_1e18_per_ohm_m_s": {"a": {"300 K": [0.044, 0.41, 3.5, 27], "600 K": [0.033, 0.33, 3.1, 25], "900 K": [0.053, 0.28, 2.7, 23]}, "c": {"300 K": [0.036, 0.35, 3.4, 25], "600 K": [0.031, 0.3, 2.9, 22], "900 K": [0.047, 0.25, 2.4, 20]}}, "undoped_seebeck_coefficient_microvolt_per_K": {"600 K": -449, "900 K": -299}, "undoped_seebeck_coefficient_with_scattering_by_density_of_states_microvolt_per_K": {"600 K": -578, "900 K": -371}, "undoped_seebeck_coefficient_by_axis_microvolt_per_K": {"a": {"600 K": -453, "900 K": -301}, "c": {"600 K": -441, "900 K": -294}}, "undoped_conductivity_over_relaxation_time_1e18_per_ohm_m_s": {"600 K": 0.004, "900 K": 0.077}, "undoped_conductivity_over_relaxation_time_by_axis_1e18_per_ohm_m_s": {"a": {"600 K": 0.0041, "900 K": 0.08}, "c": {"600 K": 0.0036, "900 K": 0.069}}, "undoped_carriers_of_each_sign_per_cm3": {"600 K": 1.5e+16, "900 K": 3.4e+17}, "fermi_level_below_the_valence_band_top_eV": {"300 K": [-0.06, 0.0, 0.08, 0.26], "600 K": [-0.21, -0.09, 0.04, 0.23], "900 K": [-0.39, -0.22, -0.04, 0.19]}, "conductivity_mass_in_electron_masses": {"300 K": [0.69, 0.72, 0.82, 1.1], "600 K": [0.87, 0.87, 0.92, 1.2], "900 K": [1.0, 1.1, 1.1, 1.3]}, "seebeck_mass_in_electron_masses": {"300 K": [0.85, 0.92, 1.2, 2.2], "600 K": [1.3, 1.4, 1.5, 2.2], "900 K": [1.8, 1.8, 1.8, 2.3]}, "highest_power_factor_over_relaxation_time_1e10_W_per_m_K2_s": {"300 K": 11, "600 K": 35, "900 K": 58}, "doping_at_that_power_factor_per_cm3": {"300 K": 1e+21, "600 K": 1e+21, "900 K": 1e+21}, "seebeck_coefficient_at_that_power_factor_microvolt_per_K": {"300 K": 64, "600 K": 119, "900 K": 162}, "with_a_coefficient_of_at_least_100_microvolt_per_K": {"highest_power_factor_over_relaxation_time_1e10_W_per_m_K2_s": {"300 K": 7.4}, "doping_at_that_power_factor_per_cm3": {"300 K": 2e+20}, "seebeck_coefficient_at_that_power_factor_microvolt_per_K": {"300 K": 101}}, "gap_of_these_bands_eV": 0.69}, "ground_state": {"method": "r²SCAN+rVV10", "program": "dft", "energy_above_hull_meV_per_atom": 0, "magnetic_order": "none"}, "notes_on_the_results": {"notes": ["The undoped crystal's own electrons and holes change the coefficient by 10 μV/K or more up to 10¹⁹ per cm³ at 900 K, and the second set's often at heavier doping and lower temperature too. Those values hang on the gap, and on giving electrons and holes the same relaxation time. r²SCAN usually makes a gap too narrow. HSE06 gives these bands a gap of 1.14 eV.", "The bands have a gap of 0.69 eV, against a gap of 0.80 eV without spin–orbit coupling.", "Within 0.3 eV of their top, the valence bands have maxima at Γ (one valley), at Γ (one valley, 0.07 eV lower) and at the zone-boundary point k = (0.5, 0.5, 0.5) (2 valleys, in one spin–orbit branch, 0.23 eV lower). Here k is in the reciprocal axes of the conventional cell. Valleys with a barrier of under 15 meV between them count as one. Where the coupling parts the spins, a valley that is named for a point may lie beside it.", "The undoped values hang on the gap, and the coefficient above all on the assumption that electrons and holes have the same relaxation time. At 600 K they hold only for a perfect crystal, since a real one's defects can outnumber so few carriers. At 300 K the gap is too wide for the sums to give them.", "The highest power factor is sought among the dopings of 10¹⁷ to 10²¹ per cm³ that give the coefficient the carriers' own sign, and leave the Fermi level within 0.5 eV of the gap. At 300, 600 and 900 K it is still rising at one of those limits. At 300 K its coefficient is under 100 μV/K in size, so the carriers' own conduction of heat would leave a poor thermoelectric.", "The remaining notes are on the crystal's structure and ground state.", "An estimate puts this formula's other structure higher. It rests on a stored DFT result in the DFT code's r²SCAN, shifted by a fit to the scale of the DFT code's r²SCAN+rVV10. Only the shift depends on a structure that a learned potential relaxed."]}, "run_times": {"this_property": ["r²SCAN single point, 2 runs (7 atoms): 8 s (4×4×4 k-mesh) and 15 s (200 k-points) on 4 vCPUs (AMD EPYC).", "r²SCAN single point with band energies, 2 runs (7 atoms, 128 k-points): 15 s (bands at 3 k-points) and 27 s (bands at 97 k-points) on 4 vCPUs (AMD EPYC).", "r²SCAN+SOC single point with band energies, 4 runs (7 atoms, 5×5×5 k-mesh): from 13 s (bands at 21 k-points) to 34 s (bands at 89 k-points) on 16 vCPUs (Intel Xeon), summing to 94 s.", "BoltzTraP2, band interpolation and Boltzmann transport (7 atoms, 10 bands, 168 irreducible k-points): 10 s on 4 vCPUs (Intel Xeon).", "BoltzTraP2, band interpolation and search for valleys (7 atoms, 10 bands, 168 irreducible k-points): 13 s on 4 vCPUs (Intel Xeon).", "Together these used 31 vCPU-minutes."]}}